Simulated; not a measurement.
{"formula": "MgAuSb", "space_group": "F-43m", "property": "Mössbauer parameters", "of": {"nucleus": "121Sb"}, "method": {"name": "r²SCAN", "program": "dft", "known_error": "In our tests its isomer shifts missed 16 measured ones by 0.5 mm/s on average, and its quadrupole couplings missed 83 measured ones of various elements, three of them Sb's, by 10% in the median."}, "notes": ["The parameters are for atoms at rest. Velocities are for the γ ray of 37.13 keV.", "The isomer shift is against InSb, from the density at the nucleus by a straight line that is fitted to the measured shifts of 16 sites. In our tests that line put InSb itself at +0.47 mm/s, and not at zero. How well it ranks similar crystals hasn't been tested.", "The values leave out spin–orbit coupling."], "structure": {"cell": {"a": 6.478}, "sites": [["Mg", "4a", 0, 0, 0], ["Au", "4c", 0.25, 0.25, 0.25], ["Sb", "4b", 0.5, 0.5, 0.5]], "relaxed_in": "r²SCAN", "starting_structure": "a calculated one, made by putting other elements into a structure from the Materials Project or the Crystallography Open Database and relaxing it with the learned potential PET-OMat"}, "values": {"sites": {"Sb": {"isomer_shift_mm_per_s": 0.33, "quadrupole_coupling_mm_per_s": 0}}}, "ground_state": {"method": "r²SCAN", "program": "dft", "energy_above_hull_meV_per_atom": 0, "magnetic_order": "none"}, "notes_on_the_results": {"notes": ["By Löwdin's projections, Sb's valence shell holds 1.81 s and 4.23 p electrons. These counts move charge from anions to cations, so they compare only between sites with like neighbours, and to about 0.03 electron. In a few test crystals an s electron was worth about −19 mm/s of shift, and a p electron +1."]}, "run_times": {"this_property": ["r²SCAN single point with electric field gradients, 2 runs (3 atoms): 12 s (18×18×18 k-mesh) and 27 s (25×25×25 k-mesh) on 4 vCPUs (AMD EPYC).", "r²SCAN single point (3 atoms, 15×15×15 k-mesh): 12 s on 4 vCPUs (AMD EPYC).", "Together these used 3.4 vCPU-minutes."]}}